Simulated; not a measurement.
{"subject": "a clean grain boundary", "material": "Ir (fcc)", "boundary": "Σ61 (954)[-111] symmetric tilt boundary", "method": "Plane-wave PAW DFT in our DFT code, at 0 K, without vibrations or spin–orbit coupling. The cell is a periodic bicrystal of 136 atoms, with two equivalent boundaries about 12 Å apart. r²SCAN relaxed its atoms (to 0.01 eV/Å, from a shaken start in place of the program's test for saddles) and its third vector, with the other two held at r²SCAN's bulk lattice. The boundary's energy is the bicrystal's excess over the perfect crystal, on the same k-points in the plane. The work of separation is the energy to part one boundary into two faces in the same repeat, so it has no plastic work and no larger reconstruction. The faces are as the cut leaves them, and may keep part of the boundary. r²SCAN relaxed the faces on a coarser mesh, and their energy is on the bicrystal's. The values in PBEsol and RPBE are single points on r²SCAN's structures, scaled evenly to each method's own bulk volume. The bicrystal's mesh has 44 k-points, a Gaussian smearing of 0.15 eV is extrapolated to none, and the smooth cutoff's middle is 570 eV in r²SCAN, 450 eV in PBEsol and 450 eV in RPBE. The search for lower electronic states was on for these energies.", "search": "Potentials only proposed the structures. 1,257 trials, many with annealing, varied the grains' slide and the boundary's number of atoms, in one coincidence cell alone. Most ran on the learned potential NEP89, and the learned potential PET-MAD ranked the best. The first two searches, which were independent, ended on the same energy. r²SCAN relaxed 3 candidates, and this is the lowest that ended soundly, or the simplest within 0.003 J/m² plus 0.7% of it. The cut is the weakest that the potential found among 120 flat and wavy ones.", "lab_check": "This sort missed its lab check, of clean boundaries in metals. The median of three of our higher-energy boundaries stood for a polycrystal. The energies were measured hot, and ours are at 0 K. Works of separation are unchecked.", "our_tests": "These are of samples from all our crystals. Of 62 boundaries searched again, about three times as long and from other seeds, 4 fell by 3 to 5% in energy and no other by over 1%. In 30, grains 1.7 times as thick changed the energy by 1.3% on average (at most 6.5%), and the excess volume by 0.03 Å (10% of its mean). Relaxing 13 again, with no symmetry and the program's own tolerances and test for saddles, left 12 within 0.5%, while one grain of the other transformed. On six, VASP's r²SCAN was within 3% of our DFT code's in the work of separation, and in the energy within 4%, or 0.003 J/m² for a twin of 0.02.", "geometry": {"relation": "The upper grain is the lower one turned by 180° about the boundary's normal.", "disorientation_deg": 52.7, "lower_grain's_directions": {"x": "[-111]", "y": "[1 -13 14]"}, "r²SCAN_lattice_constants_A": [3.845, 3.845, 3.845], "in_series": ["symmetric tilt about [-111], at 52.7° (the tilt angle, which is 0° on (110))"]}, "boundary_energy_J_m2": {"r²SCAN": 1.529, "PBEsol": 1.671, "RPBE": 1.405}, "work_of_separation_J_m2": {"r²SCAN": 4.55, "PBEsol": 4.81, "RPBE": 3.67}, "agreement": "The methods agree on the sign of the boundary's energy, and span 17% of r²SCAN's value. The methods agree on the sign of the work of separation, and span 25% of r²SCAN's value.", "r²SCAN_form": {"about": "A bond joins atoms within 3.28 Å. An atom is disturbed if its nearest shells, of twelve or more atoms, lie, as a root mean square, over a tenth of the shortest bond from their places in either grain. A hole's radius is the distance from its middle to the nearest nucleus. Counts are for one boundary.", "excess_volume_A3_per_A2": 0.29, "repeat_in_coincidence_cells": 1, "repeat's_area_A2": 81.6, "the_boundary's_plane_is": "a glide plane", "disturbed_atoms_per_nm2": 34.3, "net_bonds_missing_per_nm2": 24.5, "bonds_cut_in_separation_per_nm2": 31.8, "shortest_distances_A": {"bicrystal": {"Ir–Ir": 2.52}, "bulk": {"Ir–Ir": 2.72}}, "roomiest_hole's_radius_A": {"bicrystal": 2.25, "bulk": 1.92}}, "r²SCAN_sites": {"about": "The 12 most disturbed of the boundary's unlike sites, and then the bulk's.", "columns": ["element", "height_over_the_boundary_A", "in_each_repeat", "bonds", "shortest_bond_A", "mean_bond_A", "voronoi_volume_A3", "bader_charge_e"], "rows": [["Ir", 0.49, 2, 9, 2.52, 2.6, 14.1, -0.01], ["Ir", 0.52, 2, 10, 2.57, 2.66, 14.7, 0.02], ["Ir", 0.56, 2, 10, 2.61, 2.7, 15.4, 0.01], ["Ir", 0.6, 2, 10, 2.56, 2.74, 16.2, 0.02], ["Ir", 0.89, 2, 10, 2.52, 2.74, 15.8, 0.02], ["Ir", 1.32, 2, 11, 2.54, 2.67, 14.0, -0.02], ["Ir", 1.36, 2, 11, 2.6, 2.68, 14.2, 0.0], ["Ir", 1.4, 2, 11, 2.63, 2.71, 14.7, -0.02], ["Ir", 1.44, 2, 11, 2.67, 2.76, 15.7, -0.03], ["Ir", 2.2, 2, 11, 2.7, 2.76, 15.8, 0.01], ["Ir", 2.05, 2, 11, 2.68, 2.73, 15.4, 0.0], ["Ir", 1.99, 2, 11, 2.69, 2.72, 15.1, -0.02], ["Ir", "bulk", null, 12, 2.72, 2.72, 14.2, 0.0]]}, "r²SCAN_other_forms": [{"repeat_in_coincidence_cells": 1, "boundary_energy_J_m2": 1.615, "excess_volume_A3_per_A2": 0.32}, {"repeat_in_coincidence_cells": 1, "boundary_energy_J_m2": 1.734, "excess_volume_A3_per_A2": 0.33}], "r²SCAN_structure": {"about": "The relaxed bicrystal, in Cartesian Å. One boundary lies at z = 12.12, and the other at about 0.", "cell": [[6.66, 0.0, 0.0], [-2.22, 12.26, 0.0], [0.0, 0.0, 24.246]], "atoms": ["Ir 2.71 11.17 0.49", "Ir 2.72 8.53 0.52", "Ir 2.74 5.81 0.56", "Ir 2.77 3.09 0.60", "Ir 2.93 0.55 0.89", "Ir 0.60 9.86 1.32", "Ir 0.56 7.17 1.36", "Ir 0.55 4.47 1.40", "Ir 0.49 1.73 1.44", "Ir -1.71 11.31 1.89", "Ir 4.98 8.57 1.99", "Ir 4.98 5.86 2.05", "Ir 4.97 3.16 2.20", "Ir 5.00 0.48 2.52", "Ir 2.79 9.98 2.76", "Ir 2.78 7.25 2.85", "Ir 2.76 4.56 2.92", "Ir 2.75 1.88 3.13", "Ir 0.55 11.43 3.42", "Ir 0.57 8.68 3.64", "Ir 0.55 5.97 3.72", "Ir 0.53 3.26 3.83", "Ir 0.56 0.57 4.05", "Ir -1.65 10.08 4.26", "Ir 5.00 7.37 4.40", "Ir 4.97 4.67 4.51", "Ir 4.98 1.97 4.73", "Ir 2.79 11.50 4.97", "Ir 2.79 8.76 5.17", "Ir 2.78 6.07 5.30", "Ir 2.77 3.38 5.43", "Ir 2.77 0.67 5.63", "Ir 0.57 10.20 5.86", "Ir 0.56 7.48 6.01", "Ir 0.55 4.78 6.11", "Ir 0.54 2.06 6.27", "Ir -1.66 11.59 6.49", "Ir 5.00 8.88 6.70", "Ir 4.99 6.19 6.82", "Ir 4.98 3.50 6.95", "Ir 4.98 0.76 7.15", "Ir 2.79 10.29 7.39", "Ir 2.80 7.59 7.62", "Ir 2.77 4.89 7.73", "Ir 2.76 2.18 7.86", "Ir 0.55 11.69 8.08", "Ir 0.58 9.00 8.29", "Ir 0.56 6.29 8.40", "Ir 0.54 3.58 8.49", "Ir 0.56 0.83 8.70", "Ir -1.64 10.38 8.99", "Ir 5.01 7.69 9.20", "Ir 4.99 5.01 9.28", "Ir 4.98 2.28 9.36", "Ir 2.77 11.78 9.60", "Ir 2.80 9.10 9.92", "Ir 2.79 6.40 10.07", "Ir 2.79 3.69 10.14", "Ir 2.82 0.95 10.23", "Ir 0.62 10.53 10.68", "Ir 0.56 7.79 10.73", "Ir 0.55 5.09 10.76", "Ir 0.51 2.40 10.80", "Ir -1.82 11.71 11.24", "Ir -1.66 9.17 11.53", "Ir 5.03 6.45 11.57", "Ir 5.05 3.73 11.60", "Ir 5.06 1.09 11.64", "Ir 1.73 1.09 12.61", "Ir 1.72 3.73 12.65", "Ir 1.70 6.45 12.68", "Ir 1.67 9.17 12.72", "Ir 1.51 11.71 13.01", "Ir 3.84 2.40 13.44", "Ir 3.88 5.09 13.48", "Ir 3.89 7.79 13.52", "Ir 3.95 10.53 13.56", "Ir 6.15 0.95 14.02", "Ir -0.54 3.69 14.11", "Ir -0.54 6.40 14.17", "Ir -0.53 9.10 14.32", "Ir -0.56 11.78 14.65", "Ir 1.65 2.28 14.89", "Ir 1.66 5.01 14.97", "Ir 1.68 7.69 15.04", "Ir 1.69 10.38 15.26", "Ir 3.89 0.83 15.54", "Ir 3.87 3.58 15.76", "Ir 3.89 6.29 15.85", "Ir 3.91 9.00 15.95", "Ir 3.88 11.69 16.17", "Ir 6.09 2.18 16.39", "Ir -0.56 4.89 16.52", "Ir -0.53 7.59 16.63", "Ir -0.54 10.29 16.86", "Ir 1.65 0.76 17.10", "Ir 1.65 3.50 17.29", "Ir 1.66 6.19 17.42", "Ir 1.67 8.88 17.55", "Ir 1.67 11.59 17.76", "Ir 3.87 2.06 17.98", "Ir 3.88 4.78 18.13", "Ir 3.89 7.48 18.24", "Ir 3.90 10.20 18.39", "Ir 6.10 0.67 18.61", "Ir -0.56 3.38 18.82", "Ir -0.55 6.07 18.94", "Ir -0.54 8.76 19.08", "Ir -0.54 11.50 19.27", "Ir 1.65 1.97 19.51", "Ir 1.64 4.67 19.74", "Ir 1.67 7.37 19.85", "Ir 1.68 10.08 19.98", "Ir 3.89 0.57 20.20", "Ir 3.86 3.26 20.42", "Ir 3.88 5.97 20.52", "Ir 3.90 8.68 20.61", "Ir 3.88 11.43 20.83", "Ir 6.08 1.88 21.11", "Ir -0.57 4.56 21.33", "Ir -0.55 7.25 21.40", "Ir -0.54 9.98 21.48", "Ir 1.67 0.48 21.72", "Ir 1.64 3.16 22.05", "Ir 1.65 5.86 22.20", "Ir 1.65 8.57 22.26", "Ir 1.62 11.31 22.35", "Ir 3.82 1.73 22.81", "Ir 3.88 4.47 22.85", "Ir 3.89 7.17 22.89", "Ir 3.93 9.86 22.93", "Ir 6.26 0.55 23.36", "Ir 6.10 3.09 23.65", "Ir -0.59 5.81 23.69", "Ir -0.61 8.53 23.72", "Ir -0.62 11.17 23.76"]}, "run_times": ["search for the boundary's low forms, on the learned potential NEP89 (in LAMMPS) and the learned potential PET-MAD, 2 runs: 485 to 547 s each on 16 vCPUs (AMD EPYC).", "r²SCAN relaxation of the bulk, in our DFT code (1 atoms): 14 s on 16 vCPUs (AMD EPYC).", "r²SCAN relaxation of one form of the boundary, with single points of it and of the perfect crystal, in our DFT code, 3 runs (136 to 138 atoms): 387 to 763 s each on 32 vCPUs (AMD EPYC, Intel Xeon).", "r²SCAN single points of the bicrystal and the perfect crystal, in our DFT code, 3 runs (136 to 138 atoms): 1,663 to 3,356 s each on 32 vCPUs (AMD EPYC, Intel Xeon).", "search for the weakest cut, on the learned potential PET-MAD (136 atoms): 158 s on 16 vCPUs (AMD EPYC).", "r²SCAN relaxation and single point of the cleaved cell, in our DFT code (136 atoms): 4,917 s on 32 vCPUs (Intel Xeon).", "PBEsol relaxation of the bulk, in our DFT code (1 atoms): 16 s on 16 vCPUs (AMD EPYC).", "PBEsol single points of the bicrystal and the perfect crystal, in our DFT code (136 atoms): 924 s on 32 vCPUs (AMD EPYC).", "PBEsol single point of the cleaved cell, in our DFT code (136 atoms): 893 s on 32 vCPUs (AMD EPYC).", "RPBE relaxation of the bulk, in our DFT code (1 atoms): 12 s on 16 vCPUs (AMD EPYC).", "RPBE single points of the bicrystal and the perfect crystal, in our DFT code (136 atoms): 772 s on 32 vCPUs (AMD EPYC).", "RPBE single point of the cleaved cell, in our DFT code (136 atoms): 1,393 s on 32 vCPUs (AMD EPYC)."]}